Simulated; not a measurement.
{"formula": "V5CrGe2", "space_group": "P-4m2", "property": "magnetic moments under pressure", "method": {"name": "r²SCAN, from cells of slightly less and more volume with the shape and atoms relaxed, at 0 K", "program": "dft", "known_error": "In our tests of r²SCAN on three strongly magnetic metals, the net moment's fall with pressure was within 12% of the measured one in two of them, but three times too small in YFe₂, and in 29 crystals whose d ln m/d ln V was 1 or more, another meta-GGA found no magnetic order in half, and typically differed by a factor of two in the rest."}, "notes": ["The remaining notes are on the crystal's structure and ground state.", "r²SCAN puts the magnetic metals Cr, Fe and Co too low in energy beside many of their compounds, so one that has been made can seem unstable, most of all where that element is among its competing phases.", "r²SCAN can give a metal moments that are too large, or that the real one lacks, and can choose the wrong order."], "values": {"log_moment_slope_with_log_volume": 7.54, "hydrostatic_bulk_modulus_GPa": 173}, "structure": {"cell": {"a": 4.718, "c": 4.708}, "sites": [["V", "1a", 0, 0, 0], ["V", "4k", 0.253, 0.5, 0.2497], ["Cr", "1d", 0, 0, 0.5], ["Ge", "2g", 0, 0.5, 0.7508]], "relaxed_in": "r²SCAN", "starting_structure": "a calculated one from the Open Quantum Materials Database"}, "ground_state": {"method": "r²SCAN", "program": "dft", "energy_above_hull_meV_per_atom": 8, "magnetic_order": "antiferromagnetic"}, "notes_on_the_results": {"notes": ["With 2% less and more volume (steps of 0.02 in ln V), and the shape and atoms relaxed, in the same magnetic order, the pressure changes by +3.62 and −3.29 GPa, which is a bulk modulus of 173 GPa. Each 1% of volume changes a by 0.35% and c by 0.30%.", "The integral of the spin density's size, which is 0.38 μB per atom, changes by −15.91% when squeezed and by +14.26% when stretched, so d ln m/d ln V is 7.54."]}, "run_times": {"this_property": ["r²SCAN relaxation in a fixed cell, 5 runs (16 atoms, 432 k-points, spin-polarised): from 45 s to 1.8 min (both of those: 4 steps) on 16 vCPUs, summing to 6.8 min."]}}